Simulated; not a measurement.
{"formula": "Ti2ON", "space_group": "P4/mmm", "property": "orbital make-up of the electronic states", "method": {"name": "r²SCAN, with Löwdin's projections of the states", "program": "our DFT code", "known_error": "In our tests on 61 crystals, our DFT code and VASP agreed within 0.05 eV on a centre and 1 point on a share nine times in ten, but another choice of orbitals often changes a share by 10 to 60% of itself, and typically moves a centre by 0.1 eV, or by 0.3 for an early metal's d and 0.7 for a metal's p."}, "notes": ["Our DFT code projects the states on free atoms' orbitals, made orthogonal by Löwdin's method, and our own script averages over energy, so counts and shares are approximate.", "A shell's centre is the mean energy of the middle 80% of its filled states, over all its element's atoms, and its marks are the means around their 10% and 90% points. Its count includes its share of the bonds, so a formally empty shell has one too.", "What a shell has below the lowest energy that is counted, as in the 2s bands of N, O and F, is left out, so its count can be short.", "Energies are from the Fermi level, and states are counted down to −12 eV. A shell may have gaps between its marks, so its centre is a mean and needn't be a level. Weight in a distant band can pull a mark far out, and the centre too.", "Densities of states are of both spins, and are converged to about 5%, except beside narrow peaks and in dips. Those at the Fermi level are averaged over about 0.1 eV, so beside a steep edge they take in its tail.", "The rest of the states lies in shells that aren't named, such as most elements' outer s, or in no orbital, as between the atoms. Most metals' empty p shells aren't projected on, so their neighbours' counts and shares take in part of that weight."], "caution": "The crystal's structure or ground state is in some doubt; see the notes after the results.", "values": {"filled_shells": {"Ti 3d": {"electrons_per_atom": 2.6, "centre_eV": -3.64, "lower_mark_eV": -8.2, "upper_mark_eV": -0.3}, "O 2p": {"electrons_per_atom": 5.0, "centre_eV": -8.02, "lower_mark_eV": -9.0, "upper_mark_eV": -6.3}, "N 2p": {"electrons_per_atom": 4.2, "centre_eV": -5.67, "lower_mark_eV": -7.2, "upper_mark_eV": -4.0}}, "states_at_the_fermi_level_per_eV_per_atom": 0.52, "mean_states_per_eV_per_atom_in_ranges_from_the_fermi_level": {"−1.5 to 0 eV": 0.37, "−0.3 to 0 eV": 0.49, "0 to 0.3 eV": 0.54, "0 to 1.5 eV": 0.89}, "shares_at_the_fermi_level_percent": {"Ti 3d": 87, "N 2p": 6, "O 2p": 5, "the rest": 2}, "states_at_the_fermi_level_per_eV_per_atom_of_its_element": {"Ti 3d": 0.91, "O 2p": 0.1, "N 2p": 0.12}}, "structure": {"cell": {"a": 3, "c": 4.247}, "sites": [["Ti", "1a", 0, 0, 0], ["Ti", "1d", 0.5, 0.5, 0.5], ["O", "1b", 0, 0, 0.5], ["N", "1c", 0.5, 0.5, 0]], "relaxed_in": "r²SCAN", "starting_structure": "an ordered model of a disordered alloy, made by putting other elements into a structure from the Materials Project or the Crystallography Open Database and relaxing it with the learned potential PET-OMat"}, "ground_state": {"method": "r²SCAN", "program": "our DFT code", "energy_above_hull_meV_per_atom": 130, "magnetic_order": "antiferromagnetic", "kind_of_order_is_decided_in_this_method": false}, "notes_on_the_results": {"notes": ["Within 1.5 eV of the Fermi level the density of states, per eV and atom and averaged over about 0.1 eV, is highest (1.67) at the upper end of that range. Within 1.5 eV of the Fermi level it is lowest (0.24) at the lower end of that range.", "The remaining notes are on the crystal's structure and ground state.", "The magnetic order is undecided, since the lowest states are too close to rank with confidence. Only some starts reach its moments, and DFT often gives such a metal moments that the real one lacks, so this one's may not be real."]}, "run_times": {"this_property": ["Our DFT code, r²SCAN single point with density of states, 2 runs (8 atoms, 4,312-point k-mesh for the density of states, spin-polarised): 19 s (588 k-points) and 32 s (2,178 k-points) on 16 vCPUs (AMD EPYC)."]}}